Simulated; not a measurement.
{"material": "amorphous SiO₂/largely crystalline HfO₂ with an oxide layer of 75% Pb and 25% Th", "family": "dipole layers between amorphous silica and largely crystalline hafnia", "design": {"dopant": "Pb", "codopant": "Th", "share": 25}, "added_cations_1e14_per_cm2": {"Pb": 5.44, "Th": 1.81}, "method": "Learned potentials made this structure. NEP89 quenched the two films, and PET-MAD relaxed them, and then, with every mass set to 25 u, melted the middle of the stack at 5000 K, held it at 3200 K for 4.5 ps, cooled it to 1400 K in 9 ps and then to 100 K, and relaxed it. r²SCAN at 500 eV (PAW, Γ point, dipole correction) then relaxed it for up to 12 steps, towards 0.12 eV/Å. Atoms tagged 0 stayed where the potentials put them, and those tagged 2 moved as one body. The undoped stacks' and crystalline oxides' values were calculated beforehand in the DFT code, with the same PAW files. A threshold shift is the vacuum step of a blank, which is the same stack with a layer of HfO₂, less this stack's.", "check_against_measurements": "This method missed its check: for six elements, differences between mean shifts were 0.32 V off, where 0.25 was allowed and predicting no change gives 0.44. That supports a large change's direction, and not its size. The other quantities are unchecked. No measured shift was compared for Pb. No measured shift was compared for Th.", "limits": "There is no silicon channel, gate metal or fixed charge, and the layer was put at the interface by hand. The potentials have no explicit long-range electrostatics. PET-MAD's energies favour large dipoles more than r²SCAN's do, so it probably exaggerates differences between layers. The slab's free faces can set its gap. The melt's height is fixed by an assumed volume for each oxide, which the added thickness mostly repeats.", "note": "This is one small glass. Its step scatters from glass to glass by 0.6 to 1.2 V, depending on the layer, so only the mean of many is a prediction. A state's shares are as the DFT code divides it among the atoms, and another division would give other shares.", "zero_of_the_shifts": "The blank only adds HfO₂ to HfO₂, which should shift nothing, yet its vacuum step lies 0.26 ± 0.05 V from that of the stack with no layer, for an unknown cause. So the zero of these shifts is unsure by about that much, and those from the blank were mostly more negative than the measured ones.", "threshold_shift_of_all_cells_V": {"mean": -0.705, "standard_error": 0.078, "cells": 128, "mean_from_the_stack_with_no_layer": -0.44}, "r2SCAN": {"vacuum_step_hafnia_less_silica_eV": -0.795, "slab_gap_eV": 3.732, "highest_filled_state_shares": {"O": 0.73, "Si": 0.01, "Hf": 0.02, "Pb": 0.23, "Th": 0.0}, "lowest_empty_state_shares": {"O": 0.43, "Si": 0.01, "Hf": 0.02, "Pb": 0.49, "Th": 0.04}, "threshold_shift_V": -1.208, "largest_force_left_eV_per_angstrom": 0.886, "dopants": {"Pb": {"effective_coordination_number": 3.53, "oxygen_bond_angstrom": 2.371, "share_of_its_oxygens_on_Si": 0.69, "share_of_its_oxygens_on_Hf": 0.44}, "Th": {"effective_coordination_number": 6.09, "oxygen_bond_angstrom": 2.345, "share_of_its_oxygens_on_Si": 0.23, "share_of_its_oxygens_on_Hf": 0.85}}, "Si_O_Si_bridges": 42, "oxygens_on_one_Si": 12, "O_O_bonds": 0}, "structure_from_the_learned_potentials": {"cell_angstrom": [10.5, 10.5, 30.0], "elements": "O O Si O Si Si Si O O O O Si O O O O O O O Si O Si O Si O Si Si O O Si O Si O O O O O Si O O Si O Si Si O O Si O O O O Si Si O O O Si O Si O O O O O O O O Si O Si Si O Hf O O Hf O Hf O O Hf O Hf O O O O O Hf Hf O O Hf O O O O Hf O O Hf O O O O O O O Hf Hf O O O O Hf O Hf O Hf Hf O O Hf Hf Hf O O Hf O O Hf O Hf O O O O Hf O Hf O O O O Pb O O O Th O O Pb Pb O O O Pb O Pb O Th Pb", "tags": "011100011011011010010101011011011011110001000101111110110001100010011101221111111222212112211211212112111122122121222221122211212222211122112121111111111111111111", "positions_angstrom": [[1.367, 3.552, 9.063], [3.185, 3.012, 11.127], [7.02, 4.667, 9.458], [5.249, 6.854, 12.51], [2.68, 0.043, 7.268], [1.785, 3.06, 7.566], [7.221, 2.867, 5.952], [5.013, 0.268, 15.08], [8.873, 9.377, 11.011], [1.906, 1.447, 7.5], [8.704, 2.93, 15.119], [4.88, 8.326, 11.957], [5.672, 4.278, 8.655], [0.624, 2.713, 11.523], [6.24, 9.055, 11.448], [3.459, 10.0, 8.614], [2.834, 4.293, 13.466], [0.466, 3.497, 6.641], [2.461, 7.602, 8.593], [6.786, 6.084, 17.461], [6.526, 1.433, 5.55], [2.937, 8.202, 14.119], [8.234, 2.994, 7.304], [7.357, 9.886, 10.634], [9.153, 5.465, 6.574], [6.116, 5.514, 12.246], [8.573, 2.087, 13.771], [6.089, 9.77, 6.784], [7.124, 0.954, 10.994], [5.695, 1.595, 14.49], [8.081, 5.749, 8.892], [10.189, 10.195, 10.437], [9.914, 1.2, 13.464], [5.876, 3.805, 6.164], [5.913, 2.672, 15.699], [1.864, 9.311, 14.511], [6.584, 5.564, 10.716], [1.715, 3.585, 10.677], [10.291, 7.312, 7.887], [7.688, 7.738, 7.362], [4.943, 3.433, 7.475], [9.491, 1.18, 10.064], [8.811, 6.591, 7.695], [9.366, 3.856, 6.421], [3.839, 0.305, 6.12], [3.827, 8.313, 10.732], [5.399, 0.698, 6.516], [5.123, 4.271, 12.327], [2.41, 6.912, 13.246], [7.333, 5.444, 13.276], [2.074, 1.578, 13.377], [1.782, 5.447, 12.926], [8.282, 2.064, 10.772], [5.242, 8.067, 8.574], [7.826, 3.336, 9.906], [5.439, 5.125, 17.486], [3.756, 8.474, 9.146], [8.5, 3.417, 5.032], [6.584, 8.789, 7.952], [0.327, 5.353, 13.599], [4.1, 8.943, 13.218], [1.533, 9.385, 6.971], [3.312, 3.668, 7.265], [7.314, 9.8, 9.0], [4.594, 2.149, 13.422], [0.505, 9.265, 9.364], [5.182, 1.82, 7.707], [0.767, 1.383, 12.529], [8.476, 2.821, 12.254], [3.851, 3.319, 12.599], [1.046, 8.33, 8.15], [0.775, 0.056, 11.571], [8.474, 9.646, 23.434], [4.976, 0.581, 24.961], [8.39, 1.605, 20.987], [3.33, 7.9, 20.906], [1.568, 6.869, 20.855], [4.966, 5.278, 19.599], [10.277, 4.177, 19.245], [6.535, 1.475, 19.063], [10.261, 2.811, 20.809], [10.222, 5.514, 23.152], [1.47, 4.394, 23.438], [3.224, 0.258, 23.149], [3.223, 5.505, 23.143], [10.072, 1.536, 19.166], [10.224, 0.263, 23.141], [8.456, 9.384, 21.307], [1.464, 5.508, 19.372], [6.724, 6.981, 24.534], [1.472, 0.58, 24.962], [4.968, 4.08, 21.275], [3.107, 8.062, 17.524], [1.47, 3.022, 24.912], [1.728, 6.393, 17.524], [9.417, 7.978, 16.058], [4.969, 3.023, 24.916], [8.594, 5.382, 19.678], [3.222, 2.979, 22.956], [3.374, 1.375, 19.137], [6.648, 2.646, 20.868], [8.471, 5.833, 24.968], [8.405, 6.849, 21.076], [5.117, 6.772, 21.047], [6.816, 4.061, 19.41], [1.448, 4.164, 21.26], [10.223, 8.236, 22.955], [6.723, 8.234, 22.951], [6.771, 8.057, 20.836], [10.224, 6.984, 24.54], [4.974, 5.832, 24.957], [3.607, 7.59, 15.512], [10.224, 2.987, 22.954], [8.577, 4.146, 21.301], [3.224, 6.978, 24.531], [3.224, 8.231, 22.947], [10.225, 1.73, 24.536], [6.725, 0.262, 23.144], [6.724, 1.728, 24.539], [3.215, 2.728, 20.794], [1.381, 9.344, 21.287], [8.475, 0.58, 24.962], [1.473, 9.645, 23.433], [3.224, 1.728, 24.54], [10.187, 8.05, 20.81], [3.58, 6.757, 19.116], [8.473, 8.275, 24.907], [4.952, 0.05, 19.477], [4.973, 8.273, 24.905], [8.476, 3.022, 24.909], [4.973, 4.39, 23.437], [6.724, 5.509, 23.146], [8.474, 4.397, 23.439], [1.48, 1.672, 21.01], [6.81, 6.683, 19.0], [9.957, 9.361, 19.275], [1.476, 8.274, 24.906], [4.975, 9.644, 23.433], [5.0, 9.354, 21.245], [8.421, 0.219, 19.47], [1.476, 5.832, 24.963], [1.683, 9.378, 17.308], [6.718, 2.983, 22.958], [3.223, 9.214, 19.428], [10.276, 6.038, 16.169], [8.269, 0.676, 17.379], [4.753, 9.396, 17.579], [1.633, 5.119, 11.289], [7.563, 2.725, 17.161], [6.522, 6.99, 16.177], [7.176, 1.226, 13.871], [9.214, 5.265, 12.07], [6.549, 9.381, 16.269], [6.783, 9.419, 19.336], [8.154, 5.179, 17.463], [10.143, 6.646, 19.284], [10.297, 9.841, 15.937], [3.217, 4.21, 19.35], [2.756, 0.784, 15.333], [4.953, 1.532, 21.064], [1.4, 0.162, 19.287], [4.931, 5.613, 15.212]]}, "structure_after_r2SCAN": {"cell_angstrom": [10.5, 10.5, 30.0], "elements": "O O Si O Si Si Si O O O O Si O O O O O O O Si O Si O Si O Si Si O O Si O Si O O O O O Si O O Si O Si Si O O Si O O O O Si Si O O O Si O Si O O O O O O O O Si O Si Si O Hf O O Hf O Hf O O Hf O Hf O O O O O Hf Hf O O Hf O O O O Hf O O Hf O O O O O O O Hf Hf O O O O Hf O Hf O Hf Hf O O Hf Hf Hf O O Hf O O Hf O Hf O O O O Hf O Hf O O O O Pb O O O Th O O Pb Pb O O O Pb O Pb O Th Pb", "tags": "011100011011011010010101011011011011110001000101111110110001100010011101221111111222212112211211212112111122122121222221122211212222211122112121111111111111111111", "positions_angstrom": [[1.367, 3.552, 9.063], [3.155, 2.747, 10.97], [7.072, 4.617, 9.491], [5.209, 6.713, 12.309], [2.68, 0.043, 7.268], [1.785, 3.06, 7.566], [7.221, 2.867, 5.952], [4.964, 0.194, 14.921], [8.841, 9.304, 11.012], [1.906, 1.447, 7.5], [8.691, 2.907, 15.101], [4.859, 8.221, 11.926], [5.672, 4.278, 8.655], [0.663, 2.516, 11.534], [6.216, 8.995, 11.458], [3.459, 10.0, 8.614], [3.067, 4.041, 13.336], [0.466, 3.497, 6.641], [2.461, 7.602, 8.593], [6.785, 5.834, 17.382], [6.526, 1.433, 5.55], [2.882, 7.942, 14.08], [8.234, 2.994, 7.304], [7.332, 9.842, 10.645], [9.153, 5.465, 6.574], [6.06, 5.344, 12.182], [8.634, 2.002, 13.78], [6.089, 9.77, 6.784], [7.11, 0.902, 11.009], [5.73, 1.477, 14.325], [8.081, 5.749, 8.892], [10.165, 10.132, 10.468], [10.016, 1.14, 13.588], [5.876, 3.805, 6.164], [5.801, 2.604, 15.506], [1.758, 9.048, 14.397], [6.937, 5.471, 10.862], [1.692, 3.416, 10.664], [10.291, 7.312, 7.887], [7.688, 7.738, 7.362], [4.943, 3.433, 7.475], [9.485, 1.107, 10.09], [8.811, 6.591, 7.695], [9.366, 3.856, 6.421], [3.839, 0.305, 6.12], [3.791, 8.33, 10.724], [5.399, 0.698, 6.516], [5.059, 4.169, 11.785], [2.356, 6.641, 13.245], [6.931, 5.134, 13.496], [2.17, 1.375, 13.384], [1.886, 5.117, 12.942], [8.282, 2.015, 10.799], [5.242, 8.067, 8.574], [7.827, 3.235, 9.864], [5.515, 4.774, 17.393], [3.756, 8.474, 9.146], [8.5, 3.417, 5.032], [6.584, 8.789, 7.952], [0.565, 4.722, 13.786], [4.049, 8.718, 13.225], [1.533, 9.385, 6.971], [3.312, 3.668, 7.265], [7.314, 9.8, 9.0], [4.872, 2.005, 13.054], [0.505, 9.265, 9.364], [5.182, 1.82, 7.707], [0.821, 1.24, 12.583], [8.504, 2.696, 12.278], [3.98, 3.119, 12.319], [1.046, 8.33, 8.15], [0.718, -0.098, 11.65], [8.393, 9.343, 23.321], [4.895, 0.279, 24.848], [8.286, 1.297, 20.852], [3.334, 7.596, 20.791], [1.581, 6.58, 20.739], [4.938, 4.99, 19.497], [10.195, 3.865, 19.141], [6.392, 1.216, 18.955], [10.15, 2.484, 20.699], [10.14, 5.211, 23.039], [1.388, 4.092, 23.325], [3.143, -0.045, 23.036], [3.141, 5.202, 23.03], [9.972, 1.231, 19.026], [10.143, -0.04, 23.028], [8.368, 9.096, 21.177], [1.366, 5.16, 19.358], [6.643, 6.678, 24.421], [1.391, 0.277, 24.849], [4.899, 3.768, 21.16], [3.039, 7.757, 17.443], [1.388, 2.719, 24.799], [1.756, 6.039, 17.496], [9.74, 6.89, 14.908], [4.888, 2.721, 24.803], [8.531, 5.104, 19.615], [3.14, 2.677, 22.843], [3.265, 1.103, 19.014], [6.545, 2.342, 20.783], [8.39, 5.531, 24.855], [8.332, 6.561, 20.998], [5.078, 6.448, 20.992], [6.793, 3.769, 19.336], [1.361, 3.866, 21.139], [10.141, 7.934, 22.842], [6.642, 7.932, 22.838], [6.706, 7.777, 20.73], [10.142, 6.681, 24.427], [4.892, 5.529, 24.844], [3.536, 7.396, 15.473], [10.143, 2.684, 22.841], [8.518, 3.843, 21.206], [3.143, 6.676, 24.418], [3.142, 7.928, 22.834], [10.144, 1.427, 24.423], [6.644, -0.04, 23.031], [6.643, 1.425, 24.426], [3.129, 2.433, 20.679], [1.241, 9.084, 21.14], [8.393, 0.277, 24.849], [1.392, 9.342, 23.32], [3.142, 1.426, 24.427], [10.109, 7.782, 20.71], [3.732, 6.546, 18.96], [8.392, 7.973, 24.794], [4.846, -0.216, 19.364], [4.891, 7.97, 24.792], [8.394, 2.719, 24.797], [4.892, 4.088, 23.324], [6.643, 5.207, 23.033], [8.392, 4.094, 23.326], [1.384, 1.377, 20.858], [6.778, 6.397, 18.93], [9.833, 9.055, 19.121], [1.394, 7.971, 24.793], [4.893, 9.342, 23.32], [4.927, 9.051, 21.12], [8.313, -0.069, 19.308], [1.394, 5.53, 24.85], [1.502, 8.967, 17.181], [6.637, 2.68, 22.846], [3.117, 8.93, 19.311], [10.51, 5.156, 16.174], [8.084, 0.461, 17.23], [4.605, 9.275, 17.417], [1.648, 4.918, 11.319], [7.412, 2.527, 17.092], [6.495, 6.789, 16.151], [7.279, 1.064, 13.954], [9.214, 5.784, 12.905], [6.395, 9.214, 16.145], [6.673, 9.133, 19.192], [8.16, 4.936, 17.386], [10.105, 6.349, 19.232], [10.252, 8.922, 15.648], [3.165, 3.961, 19.257], [2.724, 0.519, 15.327], [4.843, 1.219, 20.98], [1.29, -0.145, 19.13], [4.941, 5.221, 15.152]]}, "run_times": ["melt and quench of 2 cells with the learned potential PET-MAD, 64 runs (162 atoms): 2,107 to 6,017 s each on 4 vCPUs (AMD EPYC, Intel Xeon).", "r²SCAN relaxation, 128 runs (162 atoms): 150 to 1,161 s each on 16 vCPUs (AMD EPYC, Intel Xeon).", "HSE06 single point, 4 runs (162 atoms): 513 to 1,019 s each on 16 vCPUs (AMD EPYC, Intel Xeon)."]}